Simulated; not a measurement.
{"formula": "Ni5Pt6Zn", "space_group": "Cmmm", "property": "relaxed structure and formation energy", "method": {"name": "r²SCAN", "program": "our DFT code", "known_error": "On magnetic metals in our tests, it missed measured formation enthalpies by 0.08 eV per atom and volumes by 2% on average. Its competing phases and elements may have used any of our builds. Put on one zero, their energies agreed within 0.13 meV per atom in nine of ten, but about one magnetic run in fifty ended in another state."}, "notes": ["A learned potential took the relaxation's first steps, and DFT finished it. No distortion of lower symmetry was looked for, except any that an order of spins or orbitals brings, so the crystal may be unstable against one.", "The values with spin–orbit coupling rest on a further run, with no atom moved and the spins started along c. All the others leave it out. In our tests on six compounds, our DFT code and VASP differed by 0.01 eV per atom on average in the coupling's effect on the formation energy.", "The hull is built from a list of measured and predicted phases of these elements, in the same method. Most of those were relaxed by a learned potential and then loosely by DFT, which in a few left the potential's cell as it was.", "In our tests the cohesive energies of 22 transition metals missed by 0.4 eV per atom on average, and a compound carries its elements' errors in proportion.", "The states at the Fermi level are averaged over about 0.1 eV.", "A label such as Ni1 counts that element's sites, in the structure's order.", "The formation energy is relative to ferromagnetic fcc Ni, fcc Pt and hcp Zn.", "Our list of phases has no other structure of this formula, so none was compared.", "r²SCAN can give a metal moments that are too large, or that the real one lacks, and can choose the wrong order."], "values": {"formation_energy_eV_per_atom": -0.208, "energy_above_hull_meV_per_atom": 7, "cohesive_energy_eV_per_atom": 5.11, "band_gap_eV": 0.0, "states_at_fermi_level_per_eV_per_atom": 0.81, "unenhanced_sommerfeld_coefficient_mJ_per_K2_per_mol_of_atoms": 1.92, "density_g_per_cm3": 15.91, "volume_Å3_per_atom": 13.3, "magnetic_order": "ferromagnetic", "kind_of_order_is_decided_in_this_method": true, "net_moment_μB_per_formula_unit": 6.5, "formation_energy_with_spin_orbit_eV_per_atom": -0.196, "band_gap_with_spin_orbit_eV": 0.0, "states_at_fermi_level_with_spin_orbit_per_eV_per_atom": 0.82, "dimensions_of_bonding": 3, "is_polar": false, "nearest_neighbours_Å": {"Ni–Pt": 2.6, "Pt–Zn": 2.64}, "neighbours": {"Ni1": "8 Pt (4 at 2.60 and 4 at 2.63 Å) and 4 Ni at 2.73 Å [cuboctahedron]", "Ni2": "8 Pt (4 at 2.61 and 4 at 2.62 Å) and 4 Ni (2 at 2.72 and 2 at 2.73 Å) [cuboctahedron]", "Ni3": "8 Pt (2 at 2.61, 4 at 2.64 and 2 at 2.67 Å), 2 Ni at 2.70 Å and 2 Zn at 2.74 Å [cuboctahedron]", "Pt1": "6 Ni (2 at 2.60, 2 at 2.61 and 2 at 2.67 Å), 2 Zn at 2.66 Å and 4 Pt at 2.74 Å [cuboctahedron]", "Pt2": "7 Ni at 2.61 to 2.64 Å, 1 Zn at 2.64 Å and 4 Pt (2 at 2.71 and 2 at 2.74 Å) [cuboctahedron]", "Zn": "8 Pt (4 at 2.64 and 4 at 2.66 Å) and 4 Ni at 2.74 Å [cuboctahedron]"}, "shortest_distances_of_other_pairs_Å": {"Zn–Zn": 3.86}, "lowest_mixture_of_other_formulas": [{"formula": "NiPt", "space_group": "P4/mmm", "share_of_atoms": 0.833, "formation_energy_eV_per_atom": -0.132, "structure_is_from": "the Materials Project"}, {"formula": "PtZn", "space_group": "P4/mmm", "share_of_atoms": 0.167, "formation_energy_eV_per_atom": -0.632, "structure_is_from": "the Materials Project"}], "energy_above_that_mixture_meV_per_atom": 7}, "structure": {"cell": {"a": 3.859, "b": 11.572, "c": 7.147}, "sites": [["Ni", "2a", 0, 0, 0], ["Ni", "4i", 0, 0.3327, 0], ["Ni", "4j", 0, 0.3316, 0.5], ["Pt", "4l", 0, 0.5, 0.2443], ["Pt", "8n", 0, 0.1676, 0.2487], ["Zn", "2d", 0, 0, 0.5]], "relaxed_in": "r²SCAN", "before_relaxation": {"source": "a calculated one from the Alexandria database", "space_group": "Cmmm", "cell": {"a": 3.879, "b": 11.593, "c": 7.288}, "sites": [["Ni", "2a", 0, 0, 0], ["Ni", "4i", 0, 0.334, 0], ["Ni", "4j", 0, 0.3315, 0.5], ["Pt", "4l", 0, 0.5, 0.2449], ["Pt", "8n", 0, 0.1677, 0.2486], ["Zn", "2d", 0, 0, 0.5]]}}, "notes_on_the_results": {"notes": ["The relaxed crystal is itself among the listed phases, one from Alexandria."]}, "run_times": {"relaxation_and_ground_state": ["The learned potential PET-OMat, first guess at the structure, which DFT may not use (12 atoms): 10 s on 4 vCPUs (AMD EPYC).", "Our DFT code, r²SCAN single point, 2 runs (12 atoms): 11 s (300 k-points, light settings) and 13 s (72 k-points, spin-polarised) on 4 vCPUs (AMD EPYC).", "Our DFT code, r²SCAN single point, 31 runs (spin-polarised): from 11 s (12 atoms, 300 k-points, light settings) to 2.7 min (24 atoms, 150 k-points, light settings) on 16 vCPUs, summing to 19 min.", "Our DFT code, r²SCAN relaxation, 2 runs (spin-polarised): 23 s (12 atoms, 240 k-points, 5 steps) and 68 s (24 atoms, 180 k-points, 4 steps) on 16 vCPUs (AMD EPYC).", "Our DFT code, r²SCAN single point with band energies (12 atoms, 540 k-points, bands at 244 k-points, spin-polarised): 43 s on 16 vCPUs (AMD EPYC).", "Our DFT code, r²SCAN single point with density of states (12 atoms, 108 k-points, 864-point k-mesh for the density of states, spin-polarised): 20 s on 16 vCPUs (AMD EPYC).", "Our DFT code, r²SCAN+SOC single point with density of states (12 atoms, 108 k-points, 864-point k-mesh for the density of states): 58 s on 16 vCPUs (AMD EPYC).", "Together these used 6.1 vCPU-hours."]}}